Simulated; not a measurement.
{"formula": "CrO(PO4)", "space_group": "Pnma", "property": "infrared spectrum", "method": {"name": "r²SCAN+U (U = 1 eV on Cr), from the harmonic vibrations at Γ and the Born charges, with those charges from Berry phases, and with the electronic permittivity in HSE06", "program": "dft", "known_error": "In our tests of r²SCAN on 200 measured infrared and Raman lines of 41 crystals, half of the frequencies were within 1.6% and nine in ten within 7%, soft ones worst, but no intensity was compared with a measurement; none of those tests was on a magnet."}, "notes": ["In our tests HSE06's electronic permittivity was 5% below the measured one in MnO, and 7 to 25% below PBEsol+U's in four oxides.", "By symmetry, the optical modes are 13Ag + 8B1g + 13B2g + 8B3g, seen in Raman spectra alone; 12B1u + 7B2u + 12B3u, seen in infrared spectra alone; and 8Au, seen in neither.", "Only a few kinds of bond are examined in naming a mode's motion, so it may also stretch others.", "The lines are at their harmonic, transverse frequencies. Stability away from Γ wasn't calculated. Intensities are areas, averaged over directions and for a mole of the formula as it's written. A relative one has the largest as 100, and is null where symmetry forbids the line. Brackets give the direction of the field that is absorbed. Only the main shares of the kinetic energy are given.", "The remaining notes are on the crystal's structure and ground state.", "In our tests on oxides, the gap in r²SCAN with a U missed measured ones by 0.5 eV on average, and was about as often too wide as too narrow.", "r²SCAN+U can choose the wrong magnetic order, or give one to a crystal that really has none."], "caution": "The crystal's structure or ground state is in some doubt; see the notes after the results.", "values": {"infrared_active_lines": 31, "strongest_line_cm-1": 949, "its_intensity_km_per_mol": 2542, "total_intensity_km_per_mol": 8052, "highest_polar_longitudinal_frequency_cm-1": 1189, "lines": [{"frequency_cm-1": 68, "symmetry": "Au", "relative_intensity": null, "raman_active": false, "kinetic_energy": "O 66%, Cr 29%"}, {"frequency_cm-1": 72, "symmetry": "Ag", "relative_intensity": null, "raman_active": true, "kinetic_energy": "O 50%, Cr 48%"}, {"frequency_cm-1": 89, "symmetry": "B3g", "relative_intensity": null, "raman_active": true, "kinetic_energy": "O 95%"}, {"frequency_cm-1": 93, "symmetry": "B1g", "relative_intensity": null, "raman_active": true, "kinetic_energy": "O 95%"}, {"frequency_cm-1": 115, "symmetry": "B2g", "relative_intensity": null, "raman_active": true, "kinetic_energy": "O 80%, P 17%"}, {"frequency_cm-1": 115, "symmetry": "B1u (∥ c)", "relative_intensity": 0, "raman_active": false, "kinetic_energy": "O 58%, Cr 27%, P 16%"}, {"frequency_cm-1": 128, "symmetry": "B3g", "relative_intensity": null, "raman_active": true, "kinetic_energy": "O 58%, P 22%, Cr 20%"}, {"frequency_cm-1": 135, "symmetry": "B3u (∥ a)", "relative_intensity": 0, "raman_active": false, "kinetic_energy": "O 69%, Cr 30%"}, {"frequency_cm-1": 137, "symmetry": "B1g", "relative_intensity": null, "raman_active": true, "kinetic_energy": "O 66%, Cr 31%"}, {"frequency_cm-1": 138, "symmetry": "B1u (∥ c)", "relative_intensity": 0, "raman_active": false, "kinetic_energy": "O 79%, Cr 16%"}, {"frequency_cm-1": 142, "symmetry": "Ag", "relative_intensity": null, "raman_active": true, "kinetic_energy": "O 65%, P 30%"}, {"frequency_cm-1": 146, "symmetry": "B3g", "relative_intensity": null, "raman_active": true, "kinetic_energy": "O 85%, Cr 15%"}, {"frequency_cm-1": 167, "symmetry": "B2u (∥ b)", "relative_intensity": 0, "raman_active": false, "kinetic_energy": "O 95%"}, {"frequency_cm-1": 193, "symmetry": "B2g", "relative_intensity": null, "raman_active": true, "kinetic_energy": "Cr 65%, O 35%"}, {"frequency_cm-1": 198, "symmetry": "Au", "relative_intensity": null, "raman_active": false, "kinetic_energy": "O 78%"}, {"frequency_cm-1": 200, "symmetry": "B2g", "relative_intensity": null, "raman_active": true, "kinetic_energy": "O 57%, Cr 24%, P 19%"}, {"frequency_cm-1": 220, "symmetry": "Ag", "relative_intensity": null, "raman_active": true, "kinetic_energy": "O 75%, Cr 25%"}, {"frequency_cm-1": 227, "symmetry": "B3u (∥ a)", "relative_intensity": 0, "raman_active": false, "kinetic_energy": "O 82%"}, {"frequency_cm-1": 253, "symmetry": "B1g", "relative_intensity": null, "raman_active": true, "kinetic_energy": "O 82%, P 17%"}, {"frequency_cm-1": 256, "symmetry": "Au", "relative_intensity": null, "raman_active": false, "kinetic_energy": "O 99%"}, {"frequency_cm-1": 263, "symmetry": "B2u (∥ b)", "relative_intensity": 1, "raman_active": false, "kinetic_energy": "O 100%"}, {"frequency_cm-1": 275, "symmetry": "B1u (∥ c)", "relative_intensity": 0, "raman_active": false, "kinetic_energy": "O 79%"}, {"frequency_cm-1": 285, "symmetry": "B3u (∥ a)", "relative_intensity": 0, "raman_active": false, "kinetic_energy": "O 55%, Cr 33%"}, {"frequency_cm-1": 286, "symmetry": "B2g", "relative_intensity": null, "raman_active": true, "kinetic_energy": "O 98%"}, {"frequency_cm-1": 294, "symmetry": "B1g", "relative_intensity": null, "raman_active": true, "kinetic_energy": "O 71%, Cr 16%"}, {"frequency_cm-1": 300, "symmetry": "B2u (∥ b)", "relative_intensity": 2, "raman_active": false, "kinetic_energy": "O 96%"}, {"frequency_cm-1": 303, "symmetry": "Ag", "relative_intensity": null, "raman_active": true, "kinetic_energy": "O 59%, Cr 28%"}, {"frequency_cm-1": 313, "symmetry": "B3u (∥ a)", "relative_intensity": 2, "raman_active": false, "kinetic_energy": "O 72%, P 24%"}, {"frequency_cm-1": 317, "symmetry": "Au", "relative_intensity": null, "raman_active": false, "kinetic_energy": "O 89%"}, {"frequency_cm-1": 319, "symmetry": "Ag", "relative_intensity": null, "raman_active": true, "kinetic_energy": "O 76%"}, {"frequency_cm-1": 325, "symmetry": "B2g", "relative_intensity": null, "raman_active": true, "kinetic_energy": "O 71%, P 27%"}, {"frequency_cm-1": 328, "symmetry": "B3g", "relative_intensity": null, "raman_active": true, "kinetic_energy": "O 80%"}, {"frequency_cm-1": 332, "symmetry": "B1u (∥ c)", "relative_intensity": 0, "raman_active": false, "kinetic_energy": "O 76%, Cr 16%"}, {"frequency_cm-1": 363, "symmetry": "B2u (∥ b)", "relative_intensity": 7, "raman_active": false, "kinetic_energy": "O 80%, Cr 18%"}, {"frequency_cm-1": 376, "symmetry": "B3u (∥ a)", "relative_intensity": 14, "raman_active": false, "kinetic_energy": "O 48%, Cr 46%"}, {"frequency_cm-1": 378, "symmetry": "Au", "relative_intensity": null, "raman_active": false, "kinetic_energy": "O 80%"}, {"frequency_cm-1": 381, "symmetry": "Ag", "relative_intensity": null, "raman_active": true, "kinetic_energy": "O 54%, Cr 31%"}, {"frequency_cm-1": 387, "symmetry": "B3g", "relative_intensity": null, "raman_active": true, "kinetic_energy": "O 98%"}, {"frequency_cm-1": 391, "symmetry": "B1g", "relative_intensity": null, "raman_active": true, "kinetic_energy": "O 98%"}, {"frequency_cm-1": 396, "symmetry": "B2g", "relative_intensity": null, "raman_active": true, "kinetic_energy": "O 62%, Cr 31%"}, {"frequency_cm-1": 431, "symmetry": "Au", "relative_intensity": null, "raman_active": false, "kinetic_energy": "O 93%"}, {"frequency_cm-1": 437, "symmetry": "Ag", "relative_intensity": null, "raman_active": true, "kinetic_energy": "O 90%"}, {"frequency_cm-1": 448, "symmetry": "B2u (∥ b)", "relative_intensity": 24, "raman_active": false, "kinetic_energy": "O 86%"}, {"frequency_cm-1": 450, "symmetry": "B1u (∥ c)", "relative_intensity": 0, "raman_active": false, "kinetic_energy": "O 83%"}, {"frequency_cm-1": 457, "symmetry": "B2g", "relative_intensity": null, "raman_active": true, "kinetic_energy": "O 69%, Cr 29%"}, {"frequency_cm-1": 465, "symmetry": "B3u (∥ a)", "relative_intensity": 0, "raman_active": false, "kinetic_energy": "O 96%"}, {"frequency_cm-1": 469, "symmetry": "B1g", "relative_intensity": null, "raman_active": true, "kinetic_energy": "O 87%"}, {"frequency_cm-1": 469, "symmetry": "B1u (∥ c)", "relative_intensity": 19, "raman_active": false, "kinetic_energy": "Cr 52%, O 47%"}, {"frequency_cm-1": 478, "symmetry": "B3g", "relative_intensity": null, "raman_active": true, "kinetic_energy": "O 83%, Cr 16%"}, {"frequency_cm-1": 561, "symmetry": "Au", "relative_intensity": null, "raman_active": false, "kinetic_energy": "Cr 41%, O 35%, P 24%"}, {"frequency_cm-1": 572, "symmetry": "B3g", "relative_intensity": null, "raman_active": true, "kinetic_energy": "O 42%, Cr 29%, P 28%"}, {"frequency_cm-1": 572, "symmetry": "B1g", "relative_intensity": null, "raman_active": true, "kinetic_energy": "O 44%, Cr 32%, P 24%"}, {"frequency_cm-1": 573, "symmetry": "B2u (∥ b)", "relative_intensity": 12, "raman_active": false, "kinetic_energy": "Cr 39%, O 34%, P 27%"}, {"frequency_cm-1": 602, "symmetry": "B1u (∥ c)", "relative_intensity": 0, "raman_active": false, "kinetic_energy": "O 62%, P 37%"}, {"frequency_cm-1": 605, "symmetry": "B3u (∥ a)", "relative_intensity": 0, "raman_active": false, "kinetic_energy": "O 59%, P 34%"}, {"frequency_cm-1": 606, "symmetry": "B2g", "relative_intensity": null, "raman_active": true, "kinetic_energy": "O 63%, P 35%"}, {"frequency_cm-1": 612, "symmetry": "Ag", "relative_intensity": null, "raman_active": true, "kinetic_energy": "O 68%, P 26%"}, {"frequency_cm-1": 632, "symmetry": "Ag", "relative_intensity": null, "raman_active": true, "kinetic_energy": "O 58%, P 29%"}, {"frequency_cm-1": 634, "symmetry": "B1u (∥ c)", "relative_intensity": 0, "raman_active": false, "kinetic_energy": "O 66%, P 27%"}, {"frequency_cm-1": 656, "symmetry": "B3u (∥ a)", "relative_intensity": 0, "raman_active": false, "kinetic_energy": "O 60%, P 26%"}, {"frequency_cm-1": 663, "symmetry": "B2g", "relative_intensity": null, "raman_active": true, "kinetic_energy": "O 61%, P 26%"}, {"frequency_cm-1": 949, "symmetry": "Au", "relative_intensity": null, "raman_active": false, "kinetic_energy": "O 60%, P 39%", "motion": "stretches P–O"}, {"frequency_cm-1": 949, "symmetry": "B2u (∥ b)", "relative_intensity": 100, "raman_active": false, "kinetic_energy": "O 61%, P 39%", "motion": "stretches P–O"}, {"frequency_cm-1": 951, "symmetry": "B3g", "relative_intensity": null, "raman_active": true, "kinetic_energy": "O 60%, P 40%", "motion": "stretches P–O"}, {"frequency_cm-1": 955, "symmetry": "B1g", "relative_intensity": null, "raman_active": true, "kinetic_energy": "O 58%, P 41%", "motion": "stretches P–O"}, {"frequency_cm-1": 995, "symmetry": "Ag", "relative_intensity": null, "raman_active": true, "kinetic_energy": "O 64%, P 36%", "motion": "stretches P–O"}, {"frequency_cm-1": 996, "symmetry": "B1u (∥ c)", "relative_intensity": 56, "raman_active": false, "kinetic_energy": "O 62%, P 38%", "motion": "stretches P–O"}, {"frequency_cm-1": 1001, "symmetry": "B3u (∥ a)", "relative_intensity": 52, "raman_active": false, "kinetic_energy": "O 71%, P 29%", "motion": "stretches P–O"}, {"frequency_cm-1": 1010, "symmetry": "Ag", "relative_intensity": null, "raman_active": true, "kinetic_energy": "O 66%, P 34%", "motion": "stretches P–O"}, {"frequency_cm-1": 1015, "symmetry": "B2g", "relative_intensity": null, "raman_active": true, "kinetic_energy": "O 64%, P 36%", "motion": "stretches P–O"}, {"frequency_cm-1": 1030, "symmetry": "B2g", "relative_intensity": null, "raman_active": true, "kinetic_energy": "O 95%", "motion": "stretches P–O"}, {"frequency_cm-1": 1033, "symmetry": "B3u (∥ a)", "relative_intensity": 11, "raman_active": false, "kinetic_energy": "O 94%", "motion": "stretches P–O"}, {"frequency_cm-1": 1044, "symmetry": "B1u (∥ c)", "relative_intensity": 6, "raman_active": false, "kinetic_energy": "O 99%", "motion": "stretches P–O"}, {"frequency_cm-1": 1058, "symmetry": "Ag", "relative_intensity": null, "raman_active": true, "kinetic_energy": "O 98%", "motion": "stretches P–O"}, {"frequency_cm-1": 1070, "symmetry": "B3u (∥ a)", "relative_intensity": 6, "raman_active": false, "kinetic_energy": "O 76%, Cr 23%", "motion": "stretches Cr–O"}, {"frequency_cm-1": 1074, "symmetry": "Ag", "relative_intensity": null, "raman_active": true, "kinetic_energy": "O 77%, Cr 22%", "motion": "stretches Cr–O"}, {"frequency_cm-1": 1086, "symmetry": "B2g", "relative_intensity": null, "raman_active": true, "kinetic_energy": "O 72%, Cr 18%", "motion": "stretches Cr–O and P–O"}, {"frequency_cm-1": 1087, "symmetry": "B1u (∥ c)", "relative_intensity": 0, "raman_active": false, "kinetic_energy": "O 72%, Cr 24%", "motion": "stretches Cr–O"}, {"frequency_cm-1": 1138, "symmetry": "B2g", "relative_intensity": null, "raman_active": true, "kinetic_energy": "O 72%, P 20%", "motion": "stretches P–O"}, {"frequency_cm-1": 1150, "symmetry": "B1u (∥ c)", "relative_intensity": 4, "raman_active": false, "kinetic_energy": "O 70%, P 29%", "motion": "stretches P–O"}, {"frequency_cm-1": 1159, "symmetry": "B3u (∥ a)", "relative_intensity": 1, "raman_active": false, "kinetic_energy": "O 69%, P 31%", "motion": "stretches P–O"}]}, "structure": {"cell": {"a": 7.92, "b": 6.003, "c": 7.062}, "sites": [["Cr", "4c", 0.1891, 0.25, 0.2089], ["P", "4c", 0.3804, 0.25, 0.6081], ["O", "4c", 0.0514, 0.25, 0.9927], ["O", "4c", 0.2329, 0.25, 0.4685], ["O", "4c", 0.3688, 0.25, 0.1273], ["O", "8d", 0.1325, 0.5485, 0.2422]], "relaxed_in": "r²SCAN+U (U = 1 eV on Cr)", "starting_structure": "a calculated one from the Alexandria database"}, "ground_state": {"method": "r²SCAN+U", "program": "dft", "energy_above_hull_meV_per_atom": 32, "magnetic_order": "antiferromagnetic"}, "notes_on_the_results": {"notes": ["The Born charges, as means over directions and each element's atoms, are 3.95 for Cr, 4.89 for P and −1.77 for O. A line's dipole needn't follow from the mean Born charges, since their principal values run from 2.34 to 4.75 for Cr and from −4.34 to −0.19 for O.", "The remaining notes are on the crystal's structure and ground state.", "Another structure of this formula, one from the Materials Project in space group P4/n, lies 6 meV per atom below the crystal."]}, "run_times": {"this_property": ["r²SCAN+U finite-difference Γ-point phonons with their ground state (28 atoms, 48 k-points, spin-polarised): 12 min on 16 vCPUs (AMD EPYC).", "r²SCAN+U single point with Berry-phase polarisation, 27 runs (28 atoms, 80 k-points, spin-polarised): 20 to 37 s each on 16 vCPUs (AMD EPYC), summing to 13 min.", "HSE06 single point (28 atoms, 3×3×3 k-mesh, spin-polarised): 5.3 min on 16 vCPUs (AMD EPYC).", "HSE06 DFPT permittivity and Born charges with their ground state (28 atoms, 3×3×3 k-mesh, further k-points of its own for the field's response, spin-polarised): 7.9 min on 32 vCPUs (Intel Xeon).", "Together these used 12 vCPU-hours."]}}